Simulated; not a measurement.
{"formula": "La8As4Se3", "space_group": "C2/m", "property": "Bader charges", "method": {"name": "r²SCAN+rVV10, with Bader's analysis of the density", "program": "our DFT code", "known_error": "In our tests on over 100 crystals, our DFT code's and VASP's mean charges of an element differed by 0.01 e in the median, and by about 0.3 e at most, in perchlorates, where our DFT code's match a calculation with all the electrons."}, "notes": ["Sites are numbered by element in the order of the structure's list, and are given only where an element's atoms differ by 0.05 e or more.", "A Bader charge is not an oxidation state: in a salt it's usually smaller, and in an alloy it also counts how the atoms share the space.", "Our own script averages the atoms' charges, and gives any maximum of the density on a bond between two like atoms of a non-metal or metalloid to those atoms.", "Electrons between the atoms, as in an electride, count as an atom's unless the density has a maximum there."], "structure": {"cell": {"a": 12.193, "b": 12.224, "c": 8.637, "beta": 134.93}, "sites": [["La", "4g", 0, 0.2469, 0], ["La", "4h", 0, 0.2529, 0.5], ["La", "4i", 0.2481, 0, 0.4909], ["La", "4i", 0.2516, 0, 0.0046], ["As", "2a", 0, 0, 0], ["As", "2d", 0, 0.5, 0.5], ["As", "4e", 0.25, 0.25, 0], ["Se", "2c", 0, 0, 0.5], ["Se", "4f", 0.25, 0.25, 0.5]], "relaxed_in": "r²SCAN+rVV10", "starting_structure": "a calculated one from the Alexandria database"}, "values": {"mean_charges_e": {"La": 1.48, "As": -1.79, "Se": -1.48}, "charges_of_unlike_sites_e": {"La1": 1.43, "La2": 1.62, "La3": 1.38, "La4": 1.47, "As1": -1.74, "As2": -1.82, "As3": -1.8}, "mean_basin_volumes_Å3": {"La": 26.3, "As": 35.2, "Se": 33.5}, "electrons_outside_the_atoms_per_formula_unit": 0.19}, "ground_state": {"method": "r²SCAN+rVV10", "program": "our DFT code", "energy_above_hull_meV_per_atom": 44, "magnetic_order": "none"}, "notes_on_the_results": {"notes": ["The density has maxima away from the nuclei, whose 0.19 electrons per formula unit belong to no atom."]}, "run_times": {"this_property": ["Our DFT code, r²SCAN+rVV10 single point with Bader charges (15 atoms, 192 k-points): 33 s on 16 vCPUs (AMD EPYC)."]}}